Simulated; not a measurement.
{"formula": "La2Pd3AuAs4", "space_group": "P-4m2", "property": "Mössbauer parameters", "of": {"nucleus": "197Au"}, "method": {"name": "r²SCAN", "program": "dft", "known_error": "Those of linear gold(I) were 11 to 38% too small, and those of square-planar gold(III) up to 1.9 mm/s off, most of all where the measured one is near zero."}, "notes": ["Spin–orbit coupling is left out, which can move the gradients at and beside Au. In our tests it moved some heavy elements' by next to nothing, and Bi's in Bi₂Se₃ by over half."], "structure": {"cell": {"a": 4.513, "c": 9.896}, "sites": [["La", "2g", 0, 0.5, 0.2542], ["Pd", "1a", 0, 0, 0], ["Pd", "2g", 0, 0.5, 0.6127], ["Au", "1b", 0.5, 0.5, 0], ["As", "1c", 0.5, 0.5, 0.5], ["As", "1d", 0, 0, 0.5], ["As", "2g", 0, 0.5, 0.863]], "relaxed_in": "r²SCAN", "starting_structure": "a calculated one from the Alexandria database"}, "values": {"sites": {"Au": {"isomer_shift_mm_per_s": null, "quadrupole_splitting_mm_per_s": -0.12, "Vzz_1e21_V_per_m2": -1.09, "asymmetry": 0, "Vzz_axis": "along c"}}}, "ground_state": {"method": "r²SCAN", "program": "dft", "energy_above_hull_meV_per_atom": 23, "magnetic_order": "none"}, "notes_on_the_results": {"notes": ["The parameters are for atoms at rest. Velocities are for the γ ray of 77.3 keV. The splitting has the sign of eQVzz, for the ground level's tabulated quadrupole moment Q of +547 mb (Stone, IAEA, INDC(NDS)-0833, 2021).", "At Au the isomer shift comes out as +1.24 mm/s.", "By Löwdin's projections in the DFT code, Au's d orbitals hold 9.61 electrons, and dxy + dx²−y² − (dxz + dyz)/2 − dz² is +0.03, with z along the axis of Vzz. These counts move charge from anions to cations, so they compare only between sites with like neighbours, and to about 0.03 electron. A positive imbalance makes Vzz more positive, but uneven p orbitals, which aren't counted, often outweigh it.", "The isomer shift is against a source in Pt, from the density at the nucleus by a straight line that is fitted to the measured shifts of 12 sites. It misses those by nearly a fifth of their range, so the shift isn't given as a value."]}, "run_times": {"this_property": ["r²SCAN single point with electric field gradients (10 atoms, 1,960 k-points): 3.6 min on 4 vCPUs (Intel Xeon).", "r²SCAN single point with electric field gradients on a coarser k-mesh as a check (10 atoms, 968 k-points): 65 s on 4 vCPUs (Intel Xeon).", "r²SCAN single point (10 atoms, 432 k-points): 51 s on 4 vCPUs (AMD EPYC).", "Together these used 22 vCPU-minutes."]}}